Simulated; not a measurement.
{"formula": "AmTeO5", "space_group": "P-1", "property": "orbital make-up of the electronic states", "method": {"name": "r²SCAN, with Löwdin's projections of the states", "program": "our DFT code", "known_error": "In our tests on 61 crystals, our DFT code and VASP agreed within 0.05 eV on a centre and 1 point on a share nine times in ten, but another choice of orbitals often changes a share by 10 to 60% of itself, and typically moves a centre by 0.1 eV, or by 0.3 for an early metal's d and 0.7 for a metal's p."}, "notes": ["Our DFT code projects the states on free atoms' orbitals, made orthogonal by Löwdin's method, and our own script averages over energy, so counts and shares are approximate.", "A shell's centre is the mean energy of the middle 80% of its filled states, over all its element's atoms, and its marks are the means around their 10% and 90% points. Its count includes its share of the bonds, so a formally empty shell has one too.", "What a shell has below the lowest energy that is counted, as in the 2s bands of N, O and F, is left out, so its count can be short.", "Energies are from the valence-band top, and states are counted down to −12 eV, or −17 for Te 5s. A shell may have gaps between its marks, so its centre is a mean and needn't be a level. Weight in a distant band can pull a mark far out, and the centre too.", "In reality the 5f states of Am are much changed by spin–orbit coupling and by correlation, which are left out, so their figures are only a rough guide.", "The shares of the highest filled and the lowest empty state are means over any states that are degenerate with them. Those within 0.3 eV can differ, since a flatter band nearby can outweigh that state.", "The rest of the states lies in shells that aren't named, such as most elements' outer s, or in no orbital, as between the atoms. Most metals' empty p shells aren't projected on, so their neighbours' counts and shares take in part of that weight.", "The d shell of Am is wide enough to take in part of the neighbours' states, so its weight in the filled states can be too high.", "These states are calculated without spin–orbit coupling, which would split Te 5p.", "The remaining notes are on the crystal's structure and ground state.", "Nearly all the compounds of Am from which the hull is built are copies of like elements' compounds, so a missing competing phase is likelier than usual.", "A partly filled 5f shell has several states in r²SCAN, and a calculation can end in one that is up to 0.1 eV per atom above the lowest, with another gap and another ranking of the magnetic orders. An order of the 5f electrons can distort a crystal far more here than it really does: in our tests it strained a cubic one by 3.5%. In our tests against measurement, r²SCAN bound trivalent americium too weakly, by about 0.8 eV for each Am atom, and tetravalent by 0.4. So it can make americium divalent where it really isn't.", "r²SCAN puts the filled 5f levels of americium too high and the empty ones too low, so the real gap may be much wider than r²SCAN's, as it was by 1.5 to 2 eV in our tests of three dioxides.", "r²SCAN can choose the wrong magnetic order, or give one to a crystal that really has none."], "caution": "The crystal's structure or ground state is in some doubt; see the notes after the results.", "values": {"filled_shells": {"Am 6d": {"electrons_per_atom": 1.3, "centre_eV": -3.57, "lower_mark_eV": -6.4, "upper_mark_eV": -1.8}, "Am 5f": {"electrons_per_atom": 5.8, "centre_eV": -1.22, "lower_mark_eV": -3.0, "upper_mark_eV": -0.2}, "Te 5s": {"electrons_per_atom": 0.7, "centre_eV": -9.97, "lower_mark_eV": -11.9, "upper_mark_eV": -6.6}, "Te 5p": {"electrons_per_atom": 1.2, "centre_eV": -6.04, "lower_mark_eV": -8.4, "upper_mark_eV": -4.0}, "O 2p": {"electrons_per_atom": 4.9, "centre_eV": -2.93, "lower_mark_eV": -6.2, "upper_mark_eV": -1.1}}, "shares_within_0.3_eV_of_the_valence_band_top_percent": {"Am 5f": 54, "O 2p": 42, "Am 6d": 1, "the rest": 2}, "shares_within_0.3_eV_of_the_conduction_band_bottom_percent": {"Am 5f": 76, "O 2p": 18, "Te 5s": 1, "Am 6d": 1, "Te 5p": 1, "the rest": 4}, "shares_of_the_highest_filled_state_percent": {"Am 5f": 50, "O 2p": 47, "the rest": 2}, "shares_of_the_lowest_empty_state_percent": {"Am 5f": 81, "O 2p": 13, "Am 6d": 1, "Te 5s": 1, "the rest": 3}}, "structure": {"cell": {"a": 5.358, "b": 5.48, "c": 7.61, "alpha": 69.11, "beta": 69.84, "gamma": 72.71}, "sites": [["Am", "2i", 0.4651, 0.5302, 0.2483], ["Te", "1a", 0, 0, 0], ["Te", "1b", 0, 0, 0.5], ["O", "2i", 0.0578, 0.9081, 0.2596], ["O", "2i", 0.2602, 0.6757, 0.9906], ["O", "2i", 0.2696, 0.6807, 0.5448], ["O", "2i", 0.2762, 0.1993, 0.3697], ["O", "2i", 0.2886, 0.1831, 0.8889]], "relaxed_in": "r²SCAN", "starting_structure": "a guess, made by putting other elements into another crystal's structure, with its cell estimated from like compounds, by learned potentials and a fit to DFT's volumes"}, "ground_state": {"method": "r²SCAN", "program": "our DFT code", "energy_above_hull_meV_per_atom": 17, "magnetic_order": "antiferromagnetic", "kind_of_order_is_decided_in_this_method": false}, "notes_on_the_results": {"notes": ["The remaining notes are on the crystal's structure and ground state.", "The crystal's relaxation began in space group C2/c with 14 atoms in the primitive cell, and didn't keep that symmetry.", "The ground state's moments on americium are the spins alone, without the orbital moments that spin–orbit coupling brings. The real moments on americium, and their order, may be quite different, or they may vanish."]}, "run_times": {"this_property": ["Our DFT code, r²SCAN single point with density of states (28 atoms, 108 k-points, 484-point k-mesh for the density of states, spin-polarised): 3.8 min on 16 vCPUs (Intel Xeon)."]}}